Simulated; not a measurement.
{"formula": "Rb3SrHg2Cl9", "space_group": "P-3m1", "property": "Bader charges", "method": {"name": "r²SCAN+rVV10, with Bader's analysis of the density", "program": "our DFT code", "known_error": "In our tests on over 100 crystals, our DFT code's and VASP's mean charges of an element differed by 0.01 e in the median, and by about 0.3 e at most, in perchlorates, where our DFT code's match a calculation with all the electrons."}, "notes": ["Sites are numbered by element in the order of the structure's list, and are given only where an element's atoms differ by 0.05 e or more.", "A Bader charge is not an oxidation state: in a salt it's usually smaller, and in an alloy it also counts how the atoms share the space.", "Our own script averages the atoms' charges, and gives any maximum of the density on a bond between two like atoms of a non-metal or metalloid to those atoms.", "The values leave out spin–orbit coupling.", "The remaining notes are on the crystal's structure and ground state.", "The gap of a halide in r²SCAN+rVV10 is typically 25 to 35% too narrow, by our tests."], "structure": {"cell": {"a": 7.519, "c": 9.497}, "sites": [["Rb", "1a", 0, 0, 0], ["Rb", "2d", "1/3", "2/3", 0.2922], ["Sr", "1b", 0, 0, 0.5], ["Hg", "2d", "1/3", "2/3", 0.8386], ["Cl", "3e", 0.5, 0, 0], ["Cl", "6i", 0.1681, 0.8319, 0.683]], "relaxed_in": "r²SCAN+rVV10", "starting_structure": "a calculated one from the Alexandria database"}, "values": {"mean_charges_e": {"Rb": 0.9, "Sr": 1.6, "Hg": 0.97, "Cl": -0.69}, "charges_of_unlike_sites_e": {"Cl1": -0.64, "Cl2": -0.72}, "mean_basin_volumes_Å3": {"Rb": 31.9, "Sr": 17.7, "Hg": 18.8, "Cl": 34.3}}, "ground_state": {"method": "r²SCAN+rVV10", "program": "our DFT code", "energy_above_hull_meV_per_atom": 67, "magnetic_order": "none"}, "run_times": {"this_property": ["Our DFT code, r²SCAN+rVV10 single point with Bader charges (15 atoms, 100 k-points): 23 s on 4 vCPUs (AMD EPYC)."]}}